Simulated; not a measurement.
{"reaction": "TaMeCl4 → TaMeCl3 + Cl", "what": "Loss of Cl from tetrachloro(methyl)tantalum as a radical, in the gas", "ligands": {"Me": "methyl"}, "about": "Each species is calculated as one uncharged molecule in vacuum, in its lowest form found, whatever its form in a real solid, liquid or vapour. Molecules are chosen to fill series, and some have never been made.", "series": ["Loss of Cl from TaCl4Z as a radical, in the gas"], "method": {"program": "The DFT code, in Gaussian basis sets, with all electrons and scalar relativity (X2C).", "structures": "Shapes, conformers and spins were searched with the learned potential OrbMol-v2. The lowest few of each spin were then relaxed in PBE0-D3(BJ), which also gave the harmonic vibrations. That used x2c-TZVPPall on C and H, and the energies' basis on other atoms.", "energies": "Single points on those structures, each with a search for lower electronic states, in x2c-TZVPPall (quadruple zeta from K on) with added diffuse functions, and with no counterpoise correction. Open shells are unrestricted, and so is a singlet where that lowers it. Each species has the spin that is lowest in ωB97M-V, which is the main method. ωB97M(2) is a double hybrid. Its second-order term can fail badly for a partly filled d shell, above all in the first row.", "CCSD(T)": "On restricted Hartree–Fock orbitals, in x2c-TZVPPall, plus MP2's change on going to x2c-QZVPPall with added diffuse functions. Hf to Hg instead have cc-pwCVTZ-PP and cc-pwCVQZ-PP, with core potentials. The valence is correlated, with any shells just under it, and the rest is frozen. It isn't extrapolated to a complete basis.", "thermal_terms": "An ideal gas at 1 bar, of rigid rotors with PBE0-D3(BJ)'s unscaled harmonic vibrations. The entropy of modes under about 100 cm⁻¹ is damped by Grimme's formula. Only one conformer counts, so entropies and free energies of floppy molecules are rough. All the methods share these terms, and the spin–orbit shift.", "charges_and_bond_orders": "Intrinsic charges and spin populations come from the DFT code's own form of intrinsic atomic orbitals, and bond orders are Wiberg–Mayer indices in similar orbitals.", "spin_orbit_coupling": "Its shift is that of self-consistent two-component PBE0, in a triple-zeta basis with spin–orbit core potentials on heavy atoms. A light degenerate radical has its first-order lowering instead, and a free F, Cl or Br atom has its hydride's shift plus that lowering (an atom's from the DFT code's built-in PBE atom)."}, "check_against_measurements": "On 30 measured transition metals' bond enthalpies (nearly all to F, Cl or methyl, and none of them to Zr or Hf), ωB97M-V is off by a mean of 18 kJ/mol (4.8%), and passes the marks that were set beforehand. Its changes between like molecules are 23% off, and 47 of the 49 clear ones have the right sign. The other methods' mean errors are PBE0-D3(BJ) 3.7%, r²SCAN-D4 6.2%, ωB97M(2) 5.3%, CCSD(T) 3.8% on 25. CCSD(T)'s leaves out 1 case with a free Cu atom or opposed spins, withheld by a rule made after this check showed that such values can be far off.", "check_of_the_search": "Of 139 random reactions that were searched again, with 2.5 times the effort and other random starts, 0 of 263 species and 2 of 32 saddles came out over 4 kJ/mol lower. The largest fall in a barrier was 41 kJ/mol (13%). The reaction enthalpies moved by a mean of 0.1 kJ/mol (0.04%). That leaves out 1 whose repeat hadn't ended.", "products_less_reactants": {"enthalpy_at_298_K_kJ_per_mol": {"ωB97M-V": 365.1, "PBE0-D3(BJ)": 373.2, "r²SCAN-D4": 383.9, "ωB97M(2)": 374.9, "CCSD(T)": 370.4}, "agreement": "The 5 values agree on its sign. They span 19 kJ/mol, or 5% of ωB97M-V's.", "its_parts_kJ_per_mol": {"ωB97M-V electronic energy": 374.6, "spin–orbit shift": -5.7, "PBE0-D3(BJ) zero-point energy": -6.2, "heating to 298 K": 2.4}, "PBE0-D3(BJ)_entropy_at_298_K_J_per_mol_K": 149, "ωB97M-V_Gibbs_energy_at_1_bar_kJ_per_mol": {"298 K": 321, "500 K": 290, "700 K": 260}, "D3(BJ)_dispersion's_part_of_PBE0's_value_kJ_per_mol": 10.2}, "the_broken_bond_in_PBE0-D3(BJ)": {"ligand": "Cl", "distances_Å": {"Ta–Cl": 2.313}, "bond_order": 0.95, "relaxed_force_constant_N_per_m": 224, "ligand's_intrinsic_charge_e": -0.31, "ligand's_Bader_charge_e": -0.56, "electronic_energy_to_part_the_unrelaxed_fragments_kJ_per_mol": 461, "their_relaxation_afterwards_kJ_per_mol": {"the rest": -79, "the ligand": 0}}, "ceilings_on_the_rate": {"method": "A rough ceiling, as no path was searched: the equilibrium constant, times the rate at which the two products would rejoin if every collision of hard spheres 5 Å across did so, and at most kT/h. A barrier to rejoining, a change of spin or the need to line up makes the real rate lower, perhaps by powers of ten. It's the forward rate alone, in the high-pressure limit, so a small molecule at a reactor's pressure can be far slower, and a surface far faster. The rates aren't checked against measurements, and an error of 10 kJ/mol changes one 8-fold at 300 °C. The methods share their entropies, whose error can be tenfold too, and isn't in the spread.", "200 °C": {"log10_of_the_rate_per_s": {"ωB97M-V": -22.7, "PBE0-D3(BJ)": -23.5, "r²SCAN-D4": -24.7, "ωB97M(2)": -23.7, "CCSD(T)": -23.2}, "spread_across_methods_in_powers_of_ten": 2.1, "in_ωB97M-V": {"set_by": "the products' parting", "ΔH_kJ_per_mol": 365, "log10_of_the_prefactor_of_exp(−ΔH/RT)_per_s": 17.7}}, "300 °C": {"log10_of_the_rate_per_s": {"ωB97M-V": -15.6, "PBE0-D3(BJ)": -16.4, "r²SCAN-D4": -17.3, "ωB97M(2)": -16.5, "CCSD(T)": -16.1}, "spread_across_methods_in_powers_of_ten": 1.7, "in_ωB97M-V": {"set_by": "the products' parting", "ΔH_kJ_per_mol": 365, "log10_of_the_prefactor_of_exp(−ΔH/RT)_per_s": 17.6}}, "400 °C": {"log10_of_the_rate_per_s": {"ωB97M-V": -10.7, "PBE0-D3(BJ)": -11.3, "r²SCAN-D4": -12.2, "ωB97M(2)": -11.5, "CCSD(T)": -11.1}, "spread_across_methods_in_powers_of_ten": 1.5, "in_ωB97M-V": {"set_by": "the products' parting", "ΔH_kJ_per_mol": 365, "log10_of_the_prefactor_of_exp(−ΔH/RT)_per_s": 17.6}}}, "species": [{"species": "TaMeCl4", "name": "tetrachloro(methyl)tantalum", "formula": "CH3Cl4Ta", "spin": "singlet", "starts_relaxed": {"by the learned potential": 16, "by DFT, until clearly higher": 1}, "in_PBE0-D3(BJ)": {"bonds_to_the_centre": [{"ligand": "Me", "count": 1, "distances_Å": {"Ta–C": 2.13}, "bond_order": 0.95, "relaxed_force_constant_N_per_m": 212, "ligand's_intrinsic_charge_e": -0.22}, {"ligand": "Cl", "count": 2, "distances_Å": {"Ta–Cl": 2.273}, "bond_order": 1.05, "relaxed_force_constant_N_per_m": 236, "ligand's_intrinsic_charge_e": -0.26}, {"ligand": "Cl", "count": 2, "distances_Å": {"Ta–Cl": 2.31}, "bond_order": 0.96, "relaxed_force_constant_N_per_m": 226, "ligand's_intrinsic_charge_e": -0.31}], "angles_degrees": {"C–Ta–Cl": [85, 88, 117], "Cl–Ta–Cl": [91, 92, 126, 173]}, "centre's_charge_e": {"intrinsic": 1.36, "Bader": 2.53}, "dipole_moment_D": 1.19, "highest_filled_level_eV": -8.91, "orbital_gap_eV": 5.65, "zero_point_energy_kJ_per_mol": 106.7, "entropy_at_298_K_J_per_mol_K": 419, "strongest_harmonic_infrared_bands_[cm⁻¹,km/mol]": [[367, 170], [398, 118], [541, 33], [725, 11], [1421, 11]], "atoms_Å": "Ta 0.000 0.000 0.000; C 0.467 -0.833 1.904; H -0.036 -0.238 2.672; H 1.544 -0.714 2.058; H 0.194 -1.880 2.005; Cl 1.642 -0.044 -1.572; Cl -0.744 -2.093 -0.633; Cl 0.816 1.976 0.882; Cl -2.075 0.890 -0.250"}}, {"species": "TaMeCl3", "name": "trichloro(methyl)tantalum", "formula": "CH3Cl3Ta", "spin": "doublet", "⟨S²⟩_in_ωB97M-V": 0.752, "starts_relaxed": {"by the learned potential": 16, "by DFT, until clearly higher": 5}, "in_PBE0-D3(BJ)": {"bonds_to_the_centre": [{"ligand": "Me", "count": 1, "distances_Å": {"Ta–C": 2.113}, "bond_order": 0.96, "relaxed_force_constant_N_per_m": 239, "ligand's_intrinsic_charge_e": -0.27}, {"ligand": "Cl", "count": 3, "distances_Å": {"Ta–Cl": 2.272}, "bond_order": 1.04, "relaxed_force_constant_N_per_m": 266, "ligand's_intrinsic_charge_e": -0.31}], "angles_degrees": {"C–Ta–Cl": [99, 118], "Cl–Ta–Cl": [107, 129]}, "centre's_charge_e": {"intrinsic": 1.2, "Bader": 2.16}, "centre's_intrinsic_spin_population": 0.95, "dipole_moment_D": 1.26, "highest_filled_level_eV": -5.49, "orbital_gap_eV": 2.8, "zero_point_energy_kJ_per_mol": 100.5, "entropy_at_298_K_J_per_mol_K": 402, "strongest_harmonic_infrared_bands_[cm⁻¹,km/mol]": [[391, 181], [545, 56], [596, 15], [1205, 8], [1407, 10]], "atoms_Å": "Ta 0.000 0.000 0.000; C 0.083 0.734 1.980; H -0.386 0.017 2.662; H -0.471 1.676 2.052; H 1.113 0.909 2.313; Cl 0.809 1.828 -1.081; Cl 1.000 -2.013 0.334; Cl -2.055 -0.429 -0.884"}}, {"species": "Cl", "name": "chlorine atom", "formula": "Cl", "smiles": "[Cl]", "spin": "doublet", "⟨S²⟩_in_ωB97M-V": 0.752}], "run_times": ["search over shapes, conformers and spins, with the learned potential OrbMol-v2, 2 runs (8 to 9 atoms): 20 to 21 s each on 4 vCPUs (Intel Xeon).", "PBE0-D3(BJ) relaxations and vibrations, in the DFT code (9 atoms): 242 s on 8 vCPUs (AMD EPYC).", "single points in four functionals, with PBE0's charges and bond orders, in the DFT code (9 atoms): 118 s on 8 vCPUs (AMD EPYC).", "PBE0-D3(BJ) relaxations and vibrations, in the DFT code, 2 runs (1 to 8 atoms): 5 to 2,484 s each on 4 vCPUs (AMD EPYC, Intel Xeon).", "single points in four functionals, with PBE0's charges and bond orders, in the DFT code, 2 runs (1 to 8 atoms): 7 to 398 s each on 4 vCPUs (AMD EPYC, Intel Xeon).", "PBE0 single points without and with spin–orbit coupling, in the DFT code, 3 runs (2 to 9 atoms): 3 to 93 s each on 4 vCPUs (AMD EPYC).", "CCSD(T) in a triple-zeta basis, and MP2 in a quadruple-zeta one, in the DFT code, 2 runs (8 to 9 atoms): 106 to 516 s each on 16 vCPUs (AMD EPYC, Intel Xeon).", "CCSD(T) in a triple-zeta basis, and MP2 in a quadruple-zeta one, in the DFT code (1 atoms): 4 s on 4 vCPUs (AMD EPYC).", "PBE0-D3(BJ) single points of the two unrelaxed fragments, in the DFT code (8 atoms): 32 s on 4 vCPUs (AMD EPYC)."]}